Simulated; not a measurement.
{"formula": "La2ZrN2Se2", "space_group": "I4/mmm", "property": "phonon spectrum", "method": {"name": "harmonic phonons by finite displacements in r²SCAN", "program": "Our DFT code for the forces and phonopy 4.13 for the interpolation, with our own scripts for the force constants and sums", "known_error": "In our tests of r²SCAN, 11 of 136 crystals with a measured structure had an imaginary mode, and in 7 crystals whose lowest mode was at 20i to 73i cm⁻¹, VASP's lay within 9 cm⁻¹ of it."}, "notes": ["The force constants are from frozen waves at 4 distinct wavevectors, on a superlattice that is at least 8 Å across.", "The LO–TO splitting is from Born charges and ε∞ found by perturbation theory in our DFT code with r²SCAN.", "The optical frequencies at Γ are without the shift of the longitudinal modes.", "The zone's boundary is listed only where a wave doubles the cell.", "The dispersion's lines are in the reciprocal axes of the conventional cell, and run from Γ up to the wave that doubles the primitive cell. A point with * is interpolated, which is least sure for the lowest branches, and can make a real mode imaginary. At ζ = 0 the longitudinal modes have their shift for that direction. On a superlattice under 10 Å across, a low mode with * can be off by half or more, as one was in our test of HfVGe.", "A negative frequency is an imaginary one.", "Wavevectors q are in the reciprocal axes of the conventional cell."], "caution": "Some of these results are doubtful; see the notes after them.", "values": {"has_imaginary_modes": true, "most_imaginary_frequency_cm-1": -182, "most_imaginary_at": "q = (1/2, 1/2, 0)", "highest_frequency_cm-1": 803, "optical_frequencies_at_gamma_cm-1": [-138, -138, -106, 79, 79, 102, 109, 109, 127, 127, 156, 164, 164, 174, 198, 314, 521, 521], "highest_longitudinal_frequency_at_gamma_cm-1": 616, "frequencies_at_zone_boundary_cm-1": {"q = (1/2, 1/2, 0)": [-182, 23, 59, 63, 77, 84, 115, 119, 120, 130, 132, 132, 178, 196, 262, 263, 294, 294, 465, 593, 803], "q = (0, 0, 1)": [-139, -139, -98, 41, 41, 69, 69, 74, 116, 116, 120, 123, 123, 135, 163, 163, 216, 218, 405, 522, 522], "q = (1/2, 0, 1/2)": [-117, 57, 85, 88, 91, 92, 104, 107, 114, 127, 149, 152, 184, 205, 222, 238, 289, 293, 375, 494, 748]}, "dispersion_cm-1": {"(ζ, 0, 0)": {"ζ = 0": [-138, -106, 0, 0, 0, 79, 79, 92, 102, 109, 127, 127, 156, 160, 164, 174, 198, 295, 314, 521, 616], "ζ = 1/4*": [-101, 37, 46, 84, 87, 98, 101, 104, 121, 122, 144, 156, 159, 181, 188, 199, 199, 302, 339, 511, 687], "ζ = 1/2*": [-117, 55, 86, 88, 91, 99, 100, 107, 114, 125, 149, 152, 183, 207, 222, 237, 289, 293, 375, 494, 748], "ζ = 3/4*": [-95, 55, 68, 78, 84, 94, 106, 114, 116, 116, 135, 155, 157, 166, 180, 193, 219, 317, 334, 512, 657], "ζ = 1": [-139, -139, -98, 41, 41, 69, 69, 74, 116, 116, 120, 123, 123, 135, 163, 163, 216, 218, 405, 522, 522]}, "(ζ, ζ, 0)": {"ζ = 0": [-138, -106, 0, 0, 0, 79, 79, 92, 102, 109, 127, 127, 156, 160, 164, 174, 198, 295, 314, 521, 616], "ζ = 1/8*": [-107, -85, 31, 51, 63, 72, 101, 114, 114, 117, 125, 133, 142, 171, 185, 188, 196, 307, 337, 529, 648], "ζ = 1/4*": [-83, -35, -28, 62, 84, 102, 102, 112, 118, 118, 130, 142, 190, 190, 200, 226, 233, 289, 408, 551, 717], "ζ = 3/8*": [-143, -20, 49, 64, 78, 90, 109, 116, 125, 128, 129, 132, 182, 200, 243, 271, 275, 276, 453, 580, 779], "ζ = 1/2": [-182, 23, 59, 63, 77, 84, 115, 119, 120, 130, 132, 132, 178, 196, 262, 263, 294, 294, 465, 593, 803]}, "(0, 0, ζ)": {"ζ = 0": [-138, -138, -106, 0, 0, 0, 79, 79, 109, 109, 127, 127, 138, 156, 164, 164, 198, 228, 402, 521, 521], "ζ = 1/4*": [-139, -139, -105, 14, 14, 24, 78, 78, 110, 110, 127, 127, 134, 155, 163, 163, 200, 227, 403, 521, 521], "ζ = 1/2*": [-139, -139, -102, 26, 26, 47, 75, 75, 112, 112, 126, 126, 127, 150, 163, 163, 205, 225, 404, 521, 521], "ζ = 3/4*": [-139, -139, -100, 36, 36, 66, 71, 71, 115, 115, 121, 124, 124, 140, 163, 163, 211, 222, 404, 521, 521], "ζ = 1": [-139, -139, -98, 41, 41, 69, 69, 74, 116, 116, 120, 123, 123, 135, 163, 163, 216, 218, 405, 522, 522]}}, "density_of_states": {"bin_width_cm-1": 50, "percent_of_modes": [5, 16, 29, 11, 10, 7, 2, 2, 2, 1, 3, 2, 0, 1, 2, 1, 0], "percent_imaginary": 7.5}, "mean_frequency_cm-1": null, "zero_point_energy_meV_per_atom": null, "vibrational_entropy_J_per_K_mol_atoms": null, "isochoric_heat_capacity_J_per_K_mol_atoms": null}, "structure": {"cell": {"a": 4.3, "c": 15.419}, "sites": [["La", "4e", 0, 0, 0.3863], ["Zr", "2a", 0, 0, 0], ["N", "4c", 0, 0.5, 0], ["Se", "4e", 0, 0, 0.1784]], "relaxed_in": "r²SCAN", "starting_structure": "a calculated one from the Alexandria database"}, "ground_state": {"method": "r²SCAN", "program": "our DFT code", "energy_above_hull_meV_per_atom": 39, "magnetic_order": "none"}, "notes_on_the_results": {"notes": ["There are imaginary modes at 4 of the 4 wavevectors that were calculated. The lowest calculated mode is 182i cm⁻¹ at q = (1/2, 1/2, 0). It has 100% of its kinetic energy on N, and moves the atoms mostly perpendicular to c. N moves furthest. So the crystal would distort at 0 K, unless zero-point motion prevents it. Heat can make such a structure stable, which harmonic phonons can't show.", "The sums over the modes don't count as values, since they need every mode to be real. With every imaginary mode, which is 7.5% of all, taken as a real one of the same size, the sums over the zone give a mean frequency of 198 cm⁻¹, a zero-point energy of 36.8 meV per atom, and at 298 K an entropy of 34.4 and a heat capacity of 22.5 J/(K·mol of atoms). The lowest gap in the spectrum runs from 465 to 494 cm⁻¹.", "The remaining notes are on the crystal's structure and ground state.", "At its size, the gap in r²SCAN is typically 20 to 40% too narrow, by our tests, and can be under half the real one."]}, "run_times": {"this_property": ["Our DFT code, r²SCAN single point (7 atoms, 512 k-points): 17 s on 4 vCPUs (Intel Xeon).", "Our DFT code, r²SCAN single point, 24 runs: from 24 s (7 atoms, 512 k-points) to 68 s (14 atoms, 256 k-points) on 16 vCPUs (Intel Xeon), summing to 17 min.", "Our DFT code, r²SCAN DFPT permittivity and Born charges with their ground state (7 atoms, 147 k-points, 10×10×10 k-mesh for the density and further k-points of its own for the field's response): 2.2 min on 4 vCPUs (Intel Xeon).", "phonopy, phonon spectrum and thermal properties from given force constants (7 atoms): 1 s on 4 vCPUs (AMD EPYC).", "phonopy, phonon density of states from given force constants (7 atoms): 1 s on 4 vCPUs (AMD EPYC).", "phonopy, phonon dispersion from given force constants (7 atoms): 1 s on 4 vCPUs (AMD EPYC).", "Together these used 4.6 vCPU-hours."]}}